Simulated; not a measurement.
{"formula": "Cu2ZnGeSe4", "space_group": "I-4", "property": "relaxed structure and ground state", "method": {"name": "HSEsol", "program": "dft", "in_general": "The crystal is relaxed with density functional theory in a plane-wave PAW code, using HSEsol, a hybrid of PBEsol with a quarter of exact exchange at short range, with spin. DFT starts from a learned potential's guess (PET-MAD or PET-OMat) where that lies near the starting structure, and from the starting structure too where the guess goes far. A few collinear magnetic orders are tried wherever a moment survives, and the relaxation keeps the starting symmetry unless such an order lowers it. All this is at 0 K, for perfectly ordered crystals, without zero-point energy, spin–orbit coupling, a Hubbard U or long-range dispersion forces. Here r²SCAN relaxes each crystal first and searches its magnetic orders. HSEsol then relaxes it again on a coarser k-mesh, and its energy is corrected to the usual mesh by the change that r²SCAN shows between the two. In HSE06, where we tested it, that leaves an error of about 2 meV per atom in an insulator, and up to 20 in a metal. Where both functionals give a crystal no moments and a gap of over 0.15 eV, and r²SCAN shows that the coarser mesh displaces its structure, that is corrected in the same way.", "caveats": ["HSEsol keeps HSE06's screening length, which HSE06's authors chose partly by its agreement with 13 solids' measured band gaps, and this crystal may have been among them."]}, "values": {"volume_Å3_per_atom": 21.31, "density_g_per_cm3": 5.66, "formation_energy_eV_per_atom": -0.497, "band_gap_eV": 1.17, "least_direct_gap_eV": 1.17, "magnetic_order": "none"}, "structure": {"cell": {"a": 5.566, "c": 11.008}, "sites": [["Cu", "2a", 0, 0, 0], ["Cu", "2c", 0, 0.5, 0.25], ["Zn", "2b", 0, 0, 0.5], ["Ge", "2d", 0, 0.5, 0.75], ["Se", "8g", 0.2495, 0.2433, 0.1263]], "relaxed_in": "HSEsol", "starting_structure": "a calculated one from the Open Quantum Materials Database", "before_relaxation": {"space_group": "I-4", "cell": {"a": 5.679, "c": 11.235}, "sites": [["Cu", "2a", 0, 0, 0], ["Cu", "2c", 0, 0.5, 0.25], ["Zn", "2b", 0, 0, 0.5], ["Ge", "2d", 0, 0.5, 0.75], ["Se", "8g", 0.2434, 0.2463, 0.1252]]}}, "notes_on_the_results": {"notes": ["Relaxed Cu₂ZnGeSe₄: space group I-4, 8 atoms in the primitive cell, 21.31 Å³ per atom, 5.66 g/cm³", "Neighbours: Cu1 has 4 Se at 2.39 Å [CuSe₄ tetrahedron]. Cu2 has 4 Se at 2.41 Å [CuSe₄ tetrahedron]. Zn has 4 Se at 2.43 Å [ZnSe₄ tetrahedron]. Ge has 4 Se at 2.37 Å [GeSe₄ tetrahedron]. Se has 1 Ge at 2.37 Å, 2 Cu at 2.39 and 2.41 Å and 1 Zn at 2.43 Å. The shortest Cu–Cu distance is 3.91 Å, Cu–Zn 3.91 Å, Cu–Ge 3.91 Å and Zn–Ge 3.91 Å.", "Formation energy: −0.497 eV per atom, from fcc Cu (space group Fm-3m), hcp Zn (space group P6_3/mmc), Ge (space group Fd-3m) and trigonal Se (space group P3_121).", "Magnetism: no moments. No lower state with moments came from a search in r²SCAN, or from a start with high spins in HSEsol.", "r²SCAN had relaxed the crystal to 21.77 Å³ per atom.", "Band gap (HSEsol): 1.17 eV, direct, at Γ. On this structure r²SCAN's gap is 0.49 eV, and direct."]}, "run_times": {"this_calculation": ["The learned potential PET-MAD, first guess at the structure, which DFT may not use (8 atoms): 13 s on 4 vCPUs (AMD EPYC).", "r²SCAN single point, 7 runs (8 atoms): from 5 s (4×4×4 k-mesh) to 19 s (256 k-points) on 4 vCPUs (AMD EPYC), summing to 76 s.", "r²SCAN relaxation (8 atoms, 5×5×5 k-mesh, 5 steps): 16 s on 4 vCPUs (AMD EPYC).", "HSEsol single point, 4 runs (8 atoms, 4×4×4 k-mesh): from 35 s to 98 s (spin-polarised) on 16 vCPUs (AMD EPYC), summing to 4.1 min.", "PBEsol+U single point (8 atoms, 16 k-points, spin-polarised): 6 s on 4 vCPUs (AMD EPYC).", "HSEsol relaxation (8 atoms, 4×4×4 k-mesh, 4 steps): 2.8 min on 16 vCPUs (AMD EPYC).", "r²SCAN single point with band energies, 2 runs (8 atoms, 128 k-points): 6 s (bands at 3 k-points) and 17 s (bands at 126 k-points) on 4 vCPUs (AMD EPYC).", "HSEsol single point with band energies (8 atoms, 5×5×5 k-mesh, bands at 1 k-point): 45 s on 16 vCPUs (AMD EPYC).", "Together these used 2.2 vCPU-hours."]}}